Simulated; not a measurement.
{"formula": "Co2Al5", "space_group": "P6_3/mmc", "property": "relaxed structure and ground state", "method": {"name": "RPBE", "program": "dft", "in_general": "The crystal is relaxed with density functional theory in a plane-wave PAW code, using RPBE, a GGA functional, with spin. DFT starts from a learned potential's guess (PET-MAD or PET-OMat) where that lies near the starting structure, and from the starting structure too where the guess goes far. A few collinear magnetic orders are tried wherever a moment survives, and the relaxation keeps the starting symmetry unless such an order lowers it. All this is at 0 K, for perfectly ordered crystals, without zero-point energy, spin–orbit coupling, a Hubbard U or long-range dispersion forces."}, "values": {"volume_Å3_per_atom": 14.12, "density_g_per_cm3": 4.25, "formation_energy_eV_per_atom": -0.433, "band_gap_eV": 0.0, "magnetic_order": "none"}, "structure": {"cell": {"a": 7.729, "c": 7.643}, "sites": [["Co", "2c", "1/3", "2/3", 0.25], ["Co", "6h", 0.8724, 0.7448, 0.25], ["Al", "2a", 0, 0, 0], ["Al", "6h", 0.5321, 0.0642, 0.25], ["Al", "12k", 0.1944, 0.3888, 0.0599]], "relaxed_in": "RPBE", "starting_structure": "a measured one from the Crystallography Open Database", "before_relaxation": {"space_group": "P6_3/mmc", "cell": {"a": 7.656, "c": 7.539}, "sites": [["Co", "2c", "1/3", "2/3", 0.25], ["Co", "6h", 0.872, 0.744, 0.25], ["Al", "2a", 0, 0, 0], ["Al", "6h", 0.533, 0.066, 0.25], ["Al", "12k", 0.196, 0.392, 0.061]]}}, "measured": ["Measured at an unlisted temperature: a = 7.656 Å and c = 7.539 Å (Bradley and Cheng, Zeitschrift für Kristallographie, 1938; COD 1010445). Cells that old were often given in kX units, and so may be 0.2% too short. The relaxed volume is 3.3% larger. In the measured cell, the relaxed fractional coordinates put every atom within 0.03 Å of its measured place."], "notes_on_the_results": {"notes": ["Relaxed Co₂Al₅: space group P6_3/mmc, 28 atoms in the primitive cell, 14.12 Å³ per atom, 4.25 g/cm³", "Neighbours: Co1 has 9 Al (6 at 2.36 and 3 at 2.66 Å). Co2 has 10 Al at 2.42 to 2.71 Å and 2 Co at 2.96 Å [icosahedron]. Al1 has 6 Co at 2.56 Å and 6 Al at 2.64 Å [icosahedron]. Al2 has 3 Co (2 at 2.42 and 1 at 2.66 Å) and 10 Al (4 at 2.78, 4 at 2.99 and 2 at 3.12 Å). Al3 has 4 Co (1 at 2.36, 1 at 2.53 and 2 at 2.71 Å) and 8 Al at 2.64 to 2.99 Å.", "Formation energy: −0.433 eV per atom, from ferromagnetic hcp Co (space group P6_3/mmc) and fcc Al (space group Fm-3m).", "Magnetism: no moments. No lower state came from starting with parallel or opposed spins.", "Band gap (RPBE): none, so it is a metal. The density of states at the Fermi level, averaged over about 0.1 eV, is 0.13 per eV per atom."]}, "run_times": {"this_calculation": ["The learned potential PET-OMat, first guess at the structure, which DFT may not use (28 atoms): 12 s on 4 vCPUs (AMD EPYC).", "RPBE single point, 6 runs (28 atoms): from 9 s (3×3×3 k-mesh, spin-polarised) to 74 s (5×5×5 k-mesh, spin-polarised, light settings) on 4 vCPUs, summing to 3.1 min.", "RPBE single point, 5 runs: from 16 s (28 atoms, 7×7×7 k-mesh) to 72 s (56 atoms, 90 k-points, spin-polarised, light settings) on 16 vCPUs (AMD EPYC), summing to 3.1 min.", "RPBE relaxation (28 atoms, 5×5×5 k-mesh, 6 steps): 6 s on 16 vCPUs (AMD EPYC).", "RPBE single point with band energies (28 atoms, 5×5×5 k-mesh, bands at 80 k-points): 9 s on 16 vCPUs (AMD EPYC).", "Together these used 66 vCPU-minutes."]}}